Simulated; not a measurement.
{"formula": "VMnNi6", "space_group": "P4/mmm", "property": "relaxed structure and formation energy", "method": {"name": "r²SCAN", "program": "dft", "known_error": "On magnetic metals in our tests, it missed measured formation enthalpies by 0.08 eV per atom and volumes by 2% on average. Its competing phases and elements may have used any of our builds. Put on one zero, their energies agreed within 0.13 meV per atom in nine of ten, but about one magnetic run in fifty ended in another state."}, "notes": ["A learned potential took the relaxation's first steps, and DFT finished it. No distortion of lower symmetry was looked for, except any that an order of spins or orbitals brings, so the crystal may be unstable against one.", "The hull is built from a list of measured and predicted phases of these elements, in the same method. Most of those were relaxed by a learned potential and then loosely by DFT, which in a few left the potential's cell as it was.", "In our tests the cohesive energies of 22 transition metals missed by 0.4 eV per atom on average, and a compound carries its elements' errors in proportion.", "The states at the Fermi level are averaged over about 0.1 eV.", "A label such as Ni1 counts that element's sites, in the structure's order.", "The formation energy is relative to bcc V, antiferromagnetic δ-Mn (lower in r²SCAN than its usual form) and ferromagnetic fcc Ni.", "Our list of phases has no other structure of this formula, so none was compared.", "r²SCAN can give a metal moments that are too large, or that the real one lacks, and can choose the wrong order."], "structure": {"cell": {"a": 3.535, "c": 7.057}, "sites": [["V", "1a", 0, 0, 0], ["Mn", "1b", 0, 0, 0.5], ["Ni", "1c", 0.5, 0.5, 0], ["Ni", "1d", 0.5, 0.5, 0.5], ["Ni", "4i", 0, 0.5, 0.2426]], "relaxed_in": "r²SCAN", "before_relaxation": {"source": "a calculated one from the Alexandria database", "space_group": "P4/mmm", "cell": {"a": 3.564, "c": 7.122}, "sites": [["V", "1a", 0, 0, 0], ["Mn", "1b", 0, 0, 0.5], ["Ni", "1c", 0.5, 0.5, 0], ["Ni", "1d", 0.5, 0.5, 0.5], ["Ni", "4i", 0, 0.5, 0.2438]]}}, "values": {"formation_energy_eV_per_atom": -0.204, "energy_above_hull_meV_per_atom": 10, "cohesive_energy_eV_per_atom": 4.68, "band_gap_eV": 0.0, "states_at_fermi_level_per_eV_per_atom": 0.61, "unenhanced_sommerfeld_coefficient_mJ_per_K2_per_mol_of_atoms": 1.43, "density_g_per_cm3": 8.63, "volume_Å3_per_atom": 11.02, "magnetic_order": "ferromagnetic", "kind_of_order_is_decided_in_this_method": true, "net_moment_μB_per_formula_unit": 5.2, "dimensions_of_bonding": 3, "is_polar": false, "nearest_neighbours_Å": {"Ni–Ni": 2.46, "V–Ni": 2.46, "Mn–Ni": 2.5}, "neighbours": {"V": "12 Ni (8 at 2.46 and 4 at 2.50 Å) [cuboctahedron]", "Mn": "12 Ni (4 at 2.50 and 8 at 2.53 Å) [cuboctahedron]", "Ni1": "8 Ni at 2.46 Å and 4 V at 2.50 Å [cuboctahedron]", "Ni2": "4 Mn at 2.50 Å and 8 Ni at 2.53 Å [cuboctahedron]", "Ni3": "2 V at 2.46 Å, 8 Ni (2 at 2.46, 4 at 2.50 and 2 at 2.53 Å) and 2 Mn at 2.53 Å [cuboctahedron]"}, "shortest_distances_of_other_pairs_Å": {"V–Mn": 3.53, "V–V": 3.53, "Mn–Mn": 3.53}, "lowest_mixture_of_other_formulas": [{"formula": "MnNi3", "space_group": "Pm-3m", "share_of_atoms": 0.5, "formation_energy_eV_per_atom": -0.203, "structure_is_from": "the Materials Project"}, {"formula": "VNi3", "space_group": "I4/mmm", "share_of_atoms": 0.5, "formation_energy_eV_per_atom": -0.223, "structure_is_from": "the Materials Project"}], "energy_above_that_mixture_meV_per_atom": 10}, "notes_on_the_results": {"notes": ["The relaxed crystal is itself among the listed phases, one from Alexandria."]}, "run_times": {"relaxation_and_ground_state": ["The learned potential PET-OMat, first guess at the structure, which DFT may not use (8 atoms): 7 s on 4 vCPUs (AMD EPYC).", "r²SCAN single point, 8 runs (spin-polarised): from 9 s (8 atoms, 100 k-points) to 34 s (16 atoms, 256 k-points, light settings) on 4 vCPUs (AMD EPYC), summing to 2.5 min.", "r²SCAN single point, 5 runs (spin-polarised): from 14 s (16 atoms, 256 k-points, light settings) to 57 s (32 atoms, 242 k-points) on 16 vCPUs (AMD EPYC), summing to 2.4 min.", "r²SCAN relaxation, 2 runs (spin-polarised): 12 s (8 atoms, 432 k-points, 5 steps) and 29 s (16 atoms, 256 k-points, 4 steps) on 16 vCPUs (AMD EPYC).", "r²SCAN single point with band energies (8 atoms, 968 k-points, bands at 242 k-points, spin-polarised): 14 s on 16 vCPUs (AMD EPYC).", "Together these used 63 vCPU-minutes."]}}